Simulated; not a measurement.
{"formula": "LiNbO3", "space_group": "R3m", "property": "orbital make-up of the electronic states", "method": {"name": "r²SCAN, with Löwdin's projections of the states", "program": "our DFT code", "known_error": "In our tests on 61 crystals, our DFT code and VASP agreed within 0.05 eV on a centre and 1 point on a share nine times in ten, but another choice of orbitals often changes a share by 10 to 60% of itself, and typically moves a centre by 0.1 eV, or by 0.3 for an early metal's d and 0.7 for a metal's p."}, "notes": ["Our DFT code projects the states on free atoms' orbitals, made orthogonal by Löwdin's method, and our own script averages over energy, so counts and shares are approximate.", "A shell's centre is the mean energy of the middle 80% of its filled states, over all its element's atoms, and its marks are the means around their 10% and 90% points. Its count includes its share of the bonds, so a formally empty shell has one too.", "What a shell has below the lowest energy that is counted, as in the 2s bands of N, O and F, is left out, so its count can be short.", "Energies are from the valence-band top, and states are counted down to −12 eV. A shell may have gaps between its marks, so its centre is a mean and needn't be a level. Weight in a distant band can pull a mark far out, and the centre too.", "The shares of the highest filled and the lowest empty state are means over any states that are degenerate with them. Those within 0.3 eV can differ, since a flatter band nearby can outweigh that state.", "The rest of the states lies in shells that aren't named, such as most elements' outer s, or in no orbital, as between the atoms. Most metals' empty p shells aren't projected on, so their neighbours' counts and shares take in part of that weight.", "The remaining notes are on the crystal's structure and ground state.", "In a wide-gap oxide of Ti, V, Nb, Ta, Mo or W, the gap in r²SCAN is typically 0 to 15% below the measured edge of absorption, by our tests."], "structure": {"cell": {"a": 5.523, "c": 7.054}, "sites": [["Li", "3a", 0, 0, 0], ["Nb", "3a", 0, 0, 0.3956], ["O", "9b", 0.1604, 0.8396, 0.184]], "relaxed_in": "r²SCAN", "starting_structure": "a calculated one from the Alexandria database"}, "values": {"filled_shells": {"Nb 4d": {"electrons_per_atom": 2.6, "centre_eV": -3.83, "lower_mark_eV": -5.1, "upper_mark_eV": -2.1}, "O 2p": {"electrons_per_atom": 4.9, "centre_eV": -2.43, "lower_mark_eV": -4.7, "upper_mark_eV": -0.8}}, "shares_within_0.3_eV_of_the_valence_band_top_percent": {"O 2p": 99, "the rest": 1}, "shares_within_0.3_eV_of_the_conduction_band_bottom_percent": {"Nb 4d": 80, "O 2p": 15, "the rest": 4}, "shares_of_the_highest_filled_state_percent": {"O 2p": 99, "the rest": 1}, "shares_of_the_lowest_empty_state_percent": {"Nb 4d": 83, "O 2p": 14, "the rest": 3}}, "ground_state": {"method": "r²SCAN", "program": "our DFT code", "energy_above_hull_meV_per_atom": 102, "magnetic_order": "none"}, "notes_on_the_results": {"notes": ["The remaining notes are on the crystal's structure and ground state.", "The crystal lies 102 meV per atom above another structure of this formula, a measured one (COD 2101175) in space group R3c."]}, "run_times": {"this_property": ["Our DFT code, r²SCAN single point with density of states (5 atoms, 7×7×7 k-mesh, 14×14×14 k-mesh for the density of states): 26 s on 4 vCPUs (Intel Xeon)."]}}